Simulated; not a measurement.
{"formula": "CsPuSn2Br8", "space_group": "P-1", "property": "band gap", "method": {"name": "HSE06, without phonons or spin–orbit coupling", "program": "dft", "known_error": "We have no test on such magnets, and in our tests on four magnetic dioxides of actinides HSE06 missed the measured gap by 0.3 eV on average."}, "notes": ["The least direct gap is taken within one spin.", "Spin–orbit coupling, which is left out, splits a partly filled f shell, and may change this gap markedly.", "Coordinates of k are in the reciprocal axes of the conventional cell.", "The remaining notes are on the crystal's structure and ground state.", "A partly filled 5f shell has several states in r²SCAN, and a calculation can end in one that is up to 0.1 eV per atom above the lowest, with another gap and another ranking of the magnetic orders.", "r²SCAN puts the filled 5f levels of plutonium too high and the empty ones too low, so the real gap may be much wider than r²SCAN's, as it was by 1.5 to 2 eV in our tests of three dioxides.", "r²SCAN+rVV10 can choose the wrong magnetic order, or give one to a crystal that really has none."], "caution": "The crystal's structure or ground state is in some doubt; see the notes after the results.", "structure": {"cell": {"a": 6.683, "b": 6.872, "c": 9.843, "alpha": 79.86, "beta": 82.4, "gamma": 89.55}, "sites": [["Cs", "1a", 0, 0, 0], ["Pu", "1b", 0, 0, 0.5], ["Sn", "2i", 0.5046, 0.5243, 0.2434], ["Br", "2i", 0.2504, 0.355, 0.4821], ["Br", "2i", 0.2727, 0.8869, 0.2822], ["Br", "2i", 0.2562, 0.8391, 0.7022], ["Br", "2i", 0.2317, 0.4472, 0.0834]], "relaxed_in": "r²SCAN+rVV10", "starting_structure": "a calculated one from the Alexandria database"}, "values": {"band_gap_eV": 2.96, "gap_type": "indirect", "valence_top_at": "zone-boundary point k = (0, 0.5, 0.5)", "conduction_bottom_at": "zone-boundary point k = (0.5, 0.5, 0.5)", "least_direct_gap_eV": 3.02, "least_direct_gap_at": "zone-boundary point k = (0, 0.5, 0.5)", "band_gap_with_spin_orbit_eV": null}, "ground_state": {"method": "r²SCAN+rVV10", "program": "dft", "energy_above_hull_meV_per_atom": 82, "band_gap_eV": 1.03, "band_gap_with_spin_orbit_eV": 0.87, "magnetic_order": "ferromagnetic", "kind_of_order_is_decided_in_this_method": false}, "notes_on_the_results": {"notes": ["Both edges belong to the majority spin.", "HSE06 with spin–orbit coupling isn't set up here for magnets. The change that the coupling makes in r²SCAN+rVV10 would leave a gap of 2.80 eV, but what it does to this partly filled shell there needn't hold in HSE06.", "The remaining notes are on the crystal's structure and ground state.", "The crystal's relaxation moved far from the starting structure.", "The ground state's moments on plutonium are the spins alone, without the orbital moments that spin–orbit coupling brings. The real moments on plutonium, and their order, may be quite different, or they may vanish.", "The magnetic order is undecided, since the lowest states are too close to rank with confidence."]}, "run_times": {"this_property": ["HSE06 single point with band energies, 2 runs (12 atoms, 18 k-points, bands at 9 k-points, spin-polarised): 20 to 22 min each on 16 vCPUs (Intel Xeon).", "PBEsol+U single point, 2 runs (12 atoms, 8 k-points, spin-polarised): 11 to 88 s each on 4 vCPUs (AMD EPYC).", "PBEsol+U search for the lowest filling of the orbitals (12 atoms, 8 k-points, spin-polarised, light settings): 1.7 min on 4 vCPUs (AMD EPYC).", "Together these used 11 vCPU-hours."]}}